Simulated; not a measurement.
{"formula": "LaFe4Zn8", "space_group": "I4/mmm", "property": "plasma frequency and Fermi velocity", "method": {"name": "r²SCAN", "program": "The DFT code and BoltzTraP2 26.3.1", "known_error": "In our tests on 28 metals, its plasma frequencies missed the measured ones by 13% in the median and were mostly too high, most of all in the magnets Fe and FeSn, at 1.7 and 2.6 times the measured."}, "notes": ["BoltzTraP2 interpolated the bands from 1664 irreducible k-points. The sums over the Fermi surface are at 300 K, without spin–orbit coupling, averaged over magnetic domains. The plasma frequency is Drude's, unscreened. All electrons are taken to have one mean free path λ, which isn't calculated. Correlations that make electrons heavier are left out.", "These are the figures of the magnetic order that is given, and can change much with that order.", "The remaining notes are on the crystal's structure and ground state.", "r²SCAN puts the magnetic metals Cr, Fe and Co too low in energy beside many of their compounds, so one that has been made can seem unstable, most of all where that element is among its competing phases.", "r²SCAN can give a metal moments that are too large, or that the real one lacks, and can choose the wrong order."], "caution": "The crystal's structure or ground state is in some doubt; see the notes after the results.", "values": {"plasma_frequency_eV": 2.58, "rms_fermi_velocity_1e5_m_per_s": 2.75, "resistivity_times_mean_free_path_1e-16_ohm_m2": 22.4, "lowest_plasma_frequency_eV": 2.37, "highest_plasma_frequency_eV": 2.68, "resistivity_times_mean_free_path_along_best_axis_1e-16_ohm_m2": 21.4, "resistivity_times_mean_free_path_along_worst_axis_1e-16_ohm_m2": 24.7}, "structure": {"cell": {"a": 8.9, "c": 4.977}, "sites": [["La", "2a", 0, 0, 0], ["Fe", "8f", 0.25, 0.25, 0.25], ["Zn", "8i", 0.3473, 0, 0], ["Zn", "8j", 0.263, 0.5, 0]], "relaxed_in": "r²SCAN", "starting_structure": "a guess, made by putting other elements into a known structure and scaling its cell"}, "ground_state": {"method": "r²SCAN", "program": "dft", "energy_above_hull_meV_per_atom": 141, "magnetic_order": "antiferromagnetic"}, "notes_on_the_results": {"notes": ["The plasma frequency is 2.68 eV in the ab plane and 2.37 along c, with a root mean square of 2.58. On their own k-mesh, these sums have 0.51 states per eV and atom at the Fermi level.", "The resistivity times λ is 21.4 × 10⁻¹⁶ Ω m² in the ab plane and 24.7 along c, with a harmonic mean of 22.4.", "The remaining notes are on the crystal's structure and ground state.", "In its magnetic order, a distortion shifts atoms by up to 0.01 Å, which is averaged out in the structure that is given."]}, "run_times": {"this_property": ["r²SCAN single point with band energies, 13 runs (26 atoms, 224 k-points, spin-polarised): from 56 s (bands at 48 k-points) to 4.6 min (bands at 320 k-points) on 16 vCPUs, summing to 34 min.", "BoltzTraP2, band interpolation and Boltzmann transport, 5 runs (26 atoms): from 4 s (24 bands, 48 irreducible k-points) to 22 s (24 bands, 1,664 irreducible k-points) on 4 vCPUs (AMD EPYC), summing to 45 s.", "Together these used 9.2 vCPU-hours."]}}